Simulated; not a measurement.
{"formula": "La3Y2Mg3", "space_group": "Immm", "property": "surface energy and work function", "of": {"face": "(0 1 1)", "termination": "half a plane of Mg, with La at 0.70 Å and Y at 1.47 Å beneath it as cut"}, "method": {"name": "r²SCAN on a slab", "program": "dft", "known_error": "In our r²SCAN tests on four faces of Fe and Ni, work functions were 0.25 to 1.0 eV too low, and Fe's mean surface energy matched measurement; other magnets' are untested."}, "notes": ["The slab was started in the crystal's magnetic order, and no other was tried at the face.", "The surface stress is rough: in our test on one face of a metal, it went from 0.8 to 1.9 N/m with the mesh and the thickness.", "The cut leaves half of one plane on each side, and a face that ends in a whole plane can have very different values.", "The cut breaks 17.4 La–Mg (3.45 to 3.49 Å), 4.4 La–La (4.08 Å), 4.4 La–Y (3.82 Å) and 4.4 Y–Y (3.52 Å) bonds per nm², for the two new faces together.", "The slab is bare and stoichiometric. A learned potential (PET-OMat) chose its cut and starting positions, from which r²SCAN relaxed it, with its middle held. A reconstruction may have been missed, and no other thickness was tried."], "caution": "The crystal's structure or ground state is in some doubt; see the notes after the results.", "structure": {"cell": {"a": 3.858, "b": 5.723, "c": 23.122}, "sites": [["La", "2a", 0, 0, 0], ["La", "4j", 0.5, 0, 0.3744], ["Y", "4i", 0, 0, 0.2352], ["Mg", "2c", 0.5, 0.5, 0], ["Mg", "4j", 0.5, 0, 0.1217]], "relaxed_in": "r²SCAN", "starting_structure": "a calculated one from the Alexandria database", "slab": {"atoms": 32, "thickness_A": 11.1, "surface_cell": {"a": 3.86, "b": 23.82, "gamma": 90.0}}}, "values": {"surface_energy_J_per_m2": 0.89, "work_function_eV": 3.06, "tensile_surface_stress_averaged_over_directions_N_per_m": 0.6, "outer_atoms_move_out_from_slab_middle_A": {"Mg": -0.17}}, "ground_state": {"method": "r²SCAN", "program": "dft", "energy_above_hull_meV_per_atom": 24, "magnetic_order": "ferromagnetic", "kind_of_order_is_decided_in_this_method": false}, "notes_on_the_results": {"notes": ["Another cut of this face gives 0.9 J/m², as the mean of its two sides.", "The remaining notes are on the crystal's structure and ground state.", "The magnetic order is undecided, since the lowest states are too close to rank with confidence. DFT often gives a metal weak moments that the real one lacks, so this one's may not be real."]}, "run_times": {"this_property": ["The learned potential PET-OMat, first guess at the structure, which DFT may not use (8 atoms): 10 s on 4 vCPUs (AMD EPYC).", "The learned potential PET-OMat, screening and relaxations of candidate slabs, 3 runs (at most 96 atoms): from 31 s (1 face) to 2.1 min (14 faces) on 16 vCPUs (Intel Xeon), summing to 3.2 min.", "r²SCAN relaxation in a fixed cell, 6 runs (spin-polarised, cell with vacuum): from 48 s (8 atoms, 70 k-points, 4 steps) to 56 min (48 atoms, 20 k-points, 7 steps) on 16 vCPUs (Intel Xeon), summing to 1.9 h.", "r²SCAN single point, 11 runs (spin-polarised): from 1.8 min (8 atoms, 140 k-points, cell with vacuum) to 37 min (48 atoms, 28 k-points, cell with vacuum) on 16 vCPUs (Intel Xeon), summing to 2.1 h.", "Together these used 65 vCPU-hours.", "These runs were for 6 cuts of its faces together."]}}